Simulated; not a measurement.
{"formula": "Cu2In2TeS3", "space_group": "C2", "property": "self-trapping of a carrier as a small polaron", "of": {"carrier": "hole"}, "method": {"name": "r²SCAN supercell at one k-point, searched from several distortions in PBEsol, with the carrier's self-interaction avoided by taking its energy from an orbital of the distorted, neutral cell and its forces from a run with a twentieth of it", "program": "VASP 6.6.1, with our DFT code for the permittivities", "known_error": "In 34 cases in oxides and halides, of which only three were free holes, it agreed with measurement on whether a carrier traps itself."}, "notes": ["A starting distortion around a single atom was calculated for Cu, S and Te, and for no other element.", "Only a few of the crystal's bonds and sites were distorted, so a trap elsewhere isn't ruled out.", "The values leave out spin–orbit coupling.", "The remaining notes are on the crystal's structure and ground state.", "r²SCAN puts Cu's and Ag's filled d levels too high, so such a compound's gap is typically 0.6 to 1.1 eV too narrow, and can close."], "values": {"trapping_energy_eV": 0.0}, "structure": {"cell": {"a": 12.778, "b": 5.715, "c": 5.678, "beta": 116.22}, "sites": [["Cu", "4c", 0.1382, 0, 0.415], ["In", "4c", 0.1297, 0.4597, 0.8648], ["Te", "2a", 0, 0.7695, 0], ["S", "2b", 0, 0.1974, 0.5], ["S", "4c", 0.2498, 0.7282, 0.7255]], "relaxed_in": "r²SCAN", "starting_structure": "a calculated one from the Open Quantum Materials Database"}, "ground_state": {"method": "r²SCAN", "program": "our DFT code", "energy_above_hull_meV_per_atom": 29, "magnetic_order": "none"}, "notes_on_the_results": {"notes": ["The supercell has 48 atoms, and its images lie 10.7 Å apart. In that cell, at one mean-value k-point, away from Γ, VASP relaxed seven starting distortions with PBEsol, in which none bound the hole, and then the likeliest of them with r²SCAN. In r²SCAN, at that k-point, the undistorted cell's highest filled orbital is 63% on Cu, 28% on S and 7% on Te, counting only what lies within spheres about the atoms.", "No self-trapped hole was found. From the likeliest starting structure it spread too far to count as localised in both functionals, even when the forces that it exerts on the atoms were artificially increased. So the trapping energy is given as 0. A large polaron, wider than the cell, isn't ruled out."]}, "run_times": {"this_property": ["Our DFT code, r²SCAN single point (8 atoms, 48 k-points): 7 s on 4 vCPUs (Intel Xeon 6975P-C).", "Our DFT code, r²SCAN DFPT permittivity and Born charges with their ground state (8 atoms, 48 k-points): 5.6 min on 4 vCPUs (Intel Xeon 6975P-C).", "Our DFT code, r²SCAN DFPT Γ-point phonons with their ground state (8 atoms, 48 k-points): 58 min on 4 vCPUs (Intel Xeon 6975P-C)."]}}